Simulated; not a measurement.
{"formula": "TlGaSe2", "space_group": "C2/c", "property": "the band gap in LAK, TASK, mTASK or HLE17, semilocal stand-ins for a hybrid", "method": {"name": "a meta-GGA made for gaps, starting from the crystal as relaxed in r²SCAN+rVV10", "program": "VASP 6.6.1", "settings": {"functional": "LAK"}, "run_in": "LAK", "in_general": "Each meta-GGA is self-consistent on the ground state's structure and magnetic order, without spin–orbit coupling. Against measured gaps, our mean signed errors for s–p semiconductors and for insulators over 4.5 eV were: TASK +0.1 and −0.5 eV, mTASK +0.4 and +0.5, LAK −0.2 and −2.4, HLE17 −0.3 and −1.7, and r²SCAN −0.6 and −2.5. All were low for oxides with empty d shells, and TASK averaged −0.7 in oxides and fluorides. VASP gives the levels, and our own scripts find the band edges. Any check in GPAW calls Libxc through a wrapper of our own for LAK and HLE17, and makes some of its PAW files afresh."}, "structure": {"cell": {"a": 10.753, "b": 10.746, "c": 15.628, "beta": 100.84}, "sites": [["Tl", "8f", 0.0471, 0.2002, 0.391], ["Tl", "8f", 0.2165, 0.4426, 0.119], ["Ga", "8f", 0.0999, 0.1839, 0.6622], ["Ga", "8f", 0.1475, 0.4311, 0.8405], ["Se", "4e", 0, 0.4337, 0.25], ["Se", "4e", 0, 0.9546, 0.25], ["Se", "8f", 0.0499, 0.306, 0.9361], ["Se", "8f", 0.2045, 0.0632, 0.5667], ["Se", "8f", 0.2391, 0.1936, 0.2469]], "relaxed_in": "r²SCAN+rVV10", "starting_structure": "a measured one from the Crystallography Open Database"}, "values": {"band_gap_in_LAK_in_eV": 1.83, "excess_of_the_least_direct_gap_over_the_band_gap_in_LAK_in_eV": 0.09}, "notes_on_the_results": {"notes": ["Band gap in LAK, by VASP, on the structure that r²SCAN+rVV10 gave: 1.83 eV, indirect, from Γ to a point near k = (0, 0.25, 0). At their nearest, the two edges' k-points lie 0.14 Å⁻¹ apart. The least direct gap is 1.91 eV, at a point near k = (0, 0.12, 0). Here k is in the reciprocal axes of the conventional cell.", "Band gap in r²SCAN+rVV10 itself, by our DFT code in the ground state: 1.52 eV, indirect, from Γ to a point near k = (0, 0.24, 0)."]}, "run_times": {"this_calculation": ["VASP, LAK ground state and band-edge search (32 atoms, 16 k-points): 70 min on 16 vCPUs (AMD EPYC)."]}}